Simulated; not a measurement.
{"formula": "Sc2GaC", "space_group": "P6_3/mmc", "property": "Bader charges", "method": {"name": "r²SCAN, with Bader's analysis of the density", "program": "our DFT code", "known_error": "In our tests on over 100 crystals, our DFT code's and VASP's mean charges of an element differed by 0.01 e in the median, and by about 0.3 e at most, in perchlorates, where our DFT code's match a calculation with all the electrons."}, "notes": ["A Bader charge is not an oxidation state: in a salt it's usually smaller, and in an alloy it also counts how the atoms share the space.", "Our own script averages the atoms' charges, and gives any maximum of the density on a bond between two like atoms of a non-metal or metalloid to those atoms.", "Electrons between the atoms, as in an electride, count as an atom's unless the density has a maximum there."], "values": {"mean_charges_e": {"Sc": 1.65, "Ga": -1.08, "C": -2.21}, "mean_basin_volumes_Å3": {"Sc": 10.9, "Ga": 29.7, "C": 17.4}}, "structure": {"cell": {"a": 3.298, "c": 14.641}, "sites": [["Sc", "4f", "1/3", "2/3", 0.5845], ["Ga", "2c", "1/3", "2/3", 0.25], ["C", "2a", 0, 0, 0]], "relaxed_in": "r²SCAN", "starting_structure": "a calculated one from the Materials Project"}, "ground_state": {"method": "r²SCAN", "program": "our DFT code", "energy_above_hull_meV_per_atom": 70, "magnetic_order": "none"}, "run_times": {"this_property": ["Our DFT code, r²SCAN single point with Bader charges (8 atoms, 900 k-points, spin-polarised): 1.8 min on 4 vCPUs (Intel Xeon)."]}}